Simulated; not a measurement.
{"formula": "Na2Ga2O2SeS", "space_group": "Pm", "property": "refractive index and optical absorption", "method": {"name": "r²SCAN by independent particles, moved to HSE06's gap, without excitons, local fields, phonons or spin–orbit coupling", "program": "dft", "known_error": "In our tests on 54 crystals with direct gaps over 1.2 eV, it missed the refractive index measured below the gap by 3% on average, while Abbe numbers were about a quarter too high, and absorption near the edge was often only half the measured."}, "notes": ["The onsets share the error of HSE06's gap. In our tests on 150 semiconductors to which it gave 1 to 4 eV, HSE06 missed the measured gap by 0.3 eV on average, and was up to about 1 eV too narrow in ionic ones.", "The remaining notes are on the crystal's structure and ground state.", "The gap in r²SCAN is typically 20 to 30% too narrow, by our tests."], "structure": {"cell": {"a": 5.647, "b": 3.734, "c": 7.25, "beta": 90.12}, "sites": [["Na", "1a", 0, 0, 0], ["Na", "1a", 0.4884, 0, 0.5726], ["Ga", "1b", 0.0819, 0.5, 0.3967], ["Ga", "1b", 0.581, 0.5, 0.1628], ["O", "1b", 0.4102, 0.5, 0.3783], ["O", "1b", 0.9106, 0.5, 0.1816], ["Se", "1a", 0.9819, 0, 0.5898], ["S", "1a", 0.4911, 0, 0.9889]], "relaxed_in": "r²SCAN", "starting_structure": "a calculated one from the Open Quantum Materials Database"}, "values": {"refractive_index_at_long_wavelengths": 1.94, "electronic_permittivity": 3.78, "refractive_index_at_589_nm": 2.01, "refractive_index_at_589_nm_by_polarisation": {"nearly perpendicular to the bc plane": 1.89, "at 7° from c": 1.97, "along b": 2.16}, "birefringence_at_long_wavelengths": 0.224, "birefringence_at_589_nm": 0.269, "abbe_number": 20, "onset_of_direct_absorption_at_1_per_μm_eV": 3.62, "onset_above_band_gap_eV": 0.11, "onset_of_direct_absorption_at_10_per_μm_eV": 4.48, "direct_absorption_at_589_nm_per_μm": 0, "efficiency_of_an_ideal_solar_cell_0.5_μm_thick_by_direct_absorption_percent": 0.8}, "ground_state": {"method": "r²SCAN", "program": "dft", "energy_above_hull_meV_per_atom": 9, "magnetic_order": "none"}, "notes_on_the_results": {"notes": ["Every transition is moved up by 0.57 eV, which makes the least direct gap 3.57 eV, as in HSE06. The band gap in HSE06 is 3.51 eV, and without phonons nothing is absorbed between the two.", "The transition across r²SCAN's least direct gap, at Γ, is allowed: its Kane energy 2|p|²/m is 3.39 eV, as a mean over polarisations.", "Some polarisation reaches 1 per μm at 3.58 eV, and at 4.09 eV all of them do, a spread of 0.51 eV. The first polarisation lies along b and the last at 4° from c, 90° apart.", "Up to 11 eV, the mean ε₂, smoothed by 0.1 eV, has peaks of 6.1 at 8.3 eV and 4.2 at 9.8 eV."]}, "run_times": {"this_property": ["HSE06 single point with band energies (8 atoms, 72 k-points, bands at 5 k-points): 12 s on 16 vCPUs (AMD EPYC).", "r²SCAN single point with independent-particle optics (8 atoms, 108 k-points, 70 bands, k·p interpolation between the k-points): 37 s on 4 vCPUs (Intel Xeon).", "r²SCAN single point with independent-particle optics (8 atoms, 108 k-points, 1 k-point for the optics, 15 empty bands): 16 s on 4 vCPUs (Intel Xeon).", "Together these used 6.7 vCPU-minutes."]}}